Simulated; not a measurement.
{"material": "amorphous SiO₂/largely crystalline HfO₂ with an oxide layer of 75% La and 25% Rb", "family": "dipole layers between amorphous silica and largely crystalline hafnia", "design": {"dopant": "Rb", "codopant": "La", "share": 75}, "added_cations_1e14_per_cm2": {"La": 5.44, "Rb": 1.81}, "method": "Learned potentials made this structure. NEP89 quenched the two films, and PET-MAD relaxed them, and then, with every mass set to 25 u, melted the middle of the stack at 5000 K, held it at 3200 K for 4.5 ps, cooled it to 1400 K in 9 ps and then to 100 K, and relaxed it. r²SCAN at 500 eV (PAW, Γ point, dipole correction) then relaxed it for up to 12 steps, towards 0.12 eV/Å. Atoms tagged 0 stayed where the potentials put them, and those tagged 2 moved as one body. The undoped stacks' and crystalline oxides' values were calculated beforehand in the DFT code, with the same PAW files. A threshold shift is the vacuum step of a blank, which is the same stack with a layer of HfO₂, less this stack's.", "check_against_measurements": "This method missed its check: for six elements, differences between mean shifts were 0.32 V off, where 0.25 was allowed and predicting no change gives 0.44. That supports a large change's direction, and not its size. The other quantities are unchecked. No measured shift was compared for Rb.", "limits": "There is no silicon channel, gate metal or fixed charge, and the layer was put at the interface by hand. The potentials have no explicit long-range electrostatics. PET-MAD's energies favour large dipoles more than r²SCAN's do, so it probably exaggerates differences between layers. The slab's free faces can set its gap. The melt's height is fixed by an assumed volume for each oxide, which the added thickness mostly repeats.", "note": "This is one small glass. Its step scatters from glass to glass by 0.6 to 1.2 V, depending on the layer, so only the mean of many is a prediction. A state's shares are as the DFT code divides it among the atoms, and another division would give other shares.", "zero_of_the_shifts": "The blank only adds HfO₂ to HfO₂, which should shift nothing, yet its vacuum step lies 0.26 ± 0.05 V from that of the stack with no layer, for an unknown cause. So the zero of these shifts is unsure by about that much, and those from the blank were mostly more negative than the measured ones.", "threshold_shift_of_all_cells_V": {"mean": -1.153, "standard_error": 0.085, "cells": 126, "mean_from_the_stack_with_no_layer": -0.885}, "r2SCAN": {"vacuum_step_hafnia_less_silica_eV": -1.084, "slab_gap_eV": 4.282, "highest_filled_state_shares": {"O": 0.91, "Si": 0.01, "Hf": 0.03, "La": 0.05, "Rb": 0.0}, "lowest_empty_state_shares": {"O": 0.39, "Si": 0.0, "Hf": 0.61, "La": 0.0, "Rb": 0.0}, "threshold_shift_V": 0.134, "largest_force_left_eV_per_angstrom": 0.332, "dopants": {"La": {"effective_coordination_number": 5.31, "oxygen_bond_angstrom": 2.4, "share_of_its_oxygens_on_Si": 0.29, "share_of_its_oxygens_on_Hf": 0.71}, "Rb": {"effective_coordination_number": 7.12, "oxygen_bond_angstrom": 2.941, "share_of_its_oxygens_on_Si": 0.6, "share_of_its_oxygens_on_Hf": 0.33}}, "Si_O_Si_bridges": 43, "oxygens_on_one_Si": 10, "O_O_bonds": 0}, "structure_from_the_learned_potentials": {"cell_angstrom": [10.5, 10.5, 29.0], "elements": "O O O O Si O O Si O O O Si O O Si O O Si O O O O O O O O O O Si O Si O Si O O Si O Si O O O O Si O Si O O Si O O Si Si Si O O Si O O O O O Si Si O Si Si O Si Si Si O O O O O O O O O O Hf Hf Hf Hf Hf O Hf O O Hf Hf O O O O O O O O Hf O O O Hf Hf O Hf O O Hf Hf O Hf O O Hf O O O O O O Hf O O Hf Hf Hf O O Hf Hf Hf O Hf O O O O O O O O O O La La O O O O O La Rb O La O Rb La O La O", "tags": "010000101011000010001100101101100111011101101010101010001111111000110110212121212221211122121222221122121221111222212111122112112111222211111221111111111111111111", "positions_angstrom": [[1.927, 1.31, 7.462], [8.942, 7.165, 13.925], [3.949, 4.829, 5.691], [0.362, 1.265, 5.341], [1.901, 1.433, 5.829], [4.692, 8.739, 5.206], [8.225, 9.186, 12.361], [2.369, 4.428, 5.82], [4.399, 0.85, 11.525], [0.579, 6.617, 7.264], [0.823, 5.946, 11.883], [5.827, 8.865, 15.011], [9.398, 4.539, 7.042], [5.057, 4.369, 7.891], [8.849, 8.543, 5.886], [2.846, 0.21, 5.314], [3.345, 8.911, 11.655], [0.757, 1.27, 8.578], [10.086, 7.746, 5.165], [2.122, 8.178, 5.686], [9.602, 0.693, 11.519], [9.95, 4.553, 15.027], [7.41, 8.107, 5.253], [7.438, 3.297, 8.267], [5.491, 2.575, 9.892], [5.612, 6.641, 6.5], [4.729, 8.07, 9.491], [2.365, 6.981, 10.072], [5.364, 5.053, 6.46], [3.216, 0.161, 13.787], [5.176, 4.458, 14.13], [6.166, 9.104, 7.325], [8.04, 3.655, 6.79], [6.364, 4.973, 10.162], [0.324, 5.164, 9.384], [9.767, 8.845, 8.878], [9.86, 1.13, 7.774], [3.214, 10.479, 12.212], [4.408, 5.63, 14.944], [0.776, 2.092, 9.94], [2.357, 2.89, 5.267], [0.518, 9.972, 8.904], [7.768, 7.74, 13.002], [6.804, 4.389, 5.979], [0.5, 1.544, 11.492], [1.598, 4.3, 7.276], [4.592, 6.507, 11.499], [5.981, 8.136, 6.017], [7.01, 0.724, 11.092], [1.528, 5.65, 5.066], [5.557, 1.054, 10.426], [9.491, 1.085, 6.186], [6.087, 3.813, 9.05], [8.904, 10.156, 5.735], [3.611, 9.394, 7.512], [0.962, 7.053, 5.747], [6.169, 3.63, 15.15], [10.318, 7.648, 9.875], [8.519, 9.525, 9.717], [1.727, 0.495, 11.718], [6.177, 4.891, 12.871], [8.32, 10.259, 11.141], [3.713, 7.629, 10.686], [8.875, 8.168, 7.46], [4.966, 9.235, 8.404], [0.256, 5.11, 7.78], [7.31, 6.854, 11.699], [6.074, 5.822, 11.52], [3.306, 9.262, 5.913], [0.825, 6.408, 10.356], [5.277, 0.102, 9.178], [8.444, 2.309, 5.966], [2.512, 6.578, 23.872], [2.552, 5.36, 20.235], [2.508, 1.328, 23.875], [2.425, 2.655, 19.725], [6.009, 9.018, 23.931], [9.463, 0.18, 20.278], [4.256, 1.368, 21.921], [6.014, 5.856, 19.999], [9.51, 5.206, 22.401], [4.26, 2.621, 23.505], [0.761, 7.87, 23.502], [7.712, 0.248, 16.013], [7.758, 7.871, 23.502], [7.434, 8.506, 19.063], [0.742, 1.503, 19.794], [1.69, 6.275, 15.233], [7.759, 1.37, 21.92], [0.76, 2.62, 23.503], [2.601, 9.407, 18.682], [2.51, 9.018, 23.934], [3.91, 5.907, 17.789], [0.761, 4.092, 22.114], [0.756, 1.369, 21.919], [2.51, 3.769, 23.932], [9.508, 6.575, 23.873], [7.757, 6.62, 21.918], [4.08, 3.44, 13.523], [0.846, 6.492, 19.826], [6.008, 6.577, 23.872], [9.51, 3.766, 23.926], [2.081, 8.252, 17.12], [2.512, 10.456, 22.406], [9.391, 9.528, 18.548], [6.009, 1.328, 23.875], [6.009, 5.207, 22.402], [9.857, 7.764, 19.342], [9.523, 5.405, 20.304], [7.896, 6.726, 19.707], [5.923, 9.816, 18.281], [7.759, 9.343, 22.115], [6.01, 10.457, 22.405], [9.51, 9.015, 23.926], [6.01, 3.768, 23.929], [7.674, 1.714, 19.81], [4.257, 6.618, 21.916], [6.284, 10.358, 14.515], [6.57, 8.818, 16.483], [7.9, 0.374, 18.208], [4.301, 2.852, 17.841], [4.259, 4.091, 22.115], [4.259, 7.869, 23.503], [8.714, 1.599, 15.04], [2.49, 0.196, 20.332], [7.76, 2.621, 23.503], [3.313, 7.011, 16.114], [4.219, 1.753, 19.683], [4.26, 9.341, 22.116], [0.505, 5.467, 18.094], [9.522, 4.027, 18.662], [4.11, 6.644, 19.724], [9.511, 10.456, 22.403], [0.763, 9.343, 22.116], [2.51, 5.206, 22.402], [7.759, 4.093, 22.114], [5.999, 0.259, 20.143], [9.484, 2.732, 20.208], [5.977, 2.828, 19.868], [9.27, 9.398, 16.529], [7.947, 2.972, 18.124], [9.51, 1.324, 23.875], [0.759, 6.617, 21.918], [0.359, 2.641, 18.062], [8.177, 5.658, 18.023], [1.808, 4.37, 13.716], [2.294, 3.878, 17.584], [0.351, 2.71, 12.584], [6.416, 7.838, 13.907], [4.005, 0.281, 18.219], [0.778, 10.408, 18.413], [2.363, 2.912, 15.525], [8.589, 3.396, 13.842], [0.622, 8.537, 12.829], [4.28, 8.541, 15.293], [9.953, 6.609, 15.982], [4.56, 8.373, 18.807], [0.804, 0.653, 15.61], [6.088, 4.18, 17.685], [2.329, 7.859, 19.933], [4.368, 1.623, 15.232], [6.017, 0.925, 16.861]]}, "structure_after_r2SCAN": {"cell_angstrom": [10.5, 10.5, 29.0], "elements": "O O O O Si O O Si O O O Si O O Si O O Si O O O O O O O O O O Si O Si O Si O O Si O Si O O O O Si O Si O O Si O O Si Si Si O O Si O O O O O Si Si O Si Si O Si Si Si O O O O O O O O O O Hf Hf Hf Hf Hf O Hf O O Hf Hf O O O O O O O O Hf O O O Hf Hf O Hf O O Hf Hf O Hf O O Hf O O O O O O Hf O O Hf Hf Hf O O Hf Hf Hf O Hf O O O O O O O O O O La La O O O O O La Rb O La O Rb La O La O", "tags": "010000101011000010001100101101100111011101101010101010001111111000110110212121212221211122121222221122121221111222212111122112112111222211111221111111111111111111", "positions_angstrom": [[1.927, 1.31, 7.462], [8.876, 6.957, 13.613], [3.949, 4.829, 5.691], [0.362, 1.265, 5.341], [1.901, 1.433, 5.829], [4.692, 8.739, 5.206], [8.28, 9.202, 12.303], [2.369, 4.428, 5.82], [4.28, 0.871, 11.466], [0.579, 6.617, 7.264], [0.833, 6.073, 11.791], [5.598, 8.826, 14.58], [9.398, 4.539, 7.042], [5.057, 4.369, 7.891], [8.849, 8.543, 5.886], [2.846, 0.21, 5.314], [3.232, 8.918, 11.487], [0.757, 1.27, 8.578], [10.086, 7.746, 5.165], [2.122, 8.178, 5.686], [9.52, 0.796, 11.426], [9.27, 4.607, 15.611], [7.41, 8.107, 5.253], [7.438, 3.297, 8.267], [5.481, 2.582, 9.894], [5.612, 6.641, 6.5], [4.746, 8.034, 9.44], [2.344, 6.967, 9.89], [5.364, 5.053, 6.46], [2.979, 0.116, 13.634], [5.128, 4.518, 13.829], [6.166, 9.104, 7.325], [8.04, 3.655, 6.79], [6.348, 5.01, 10.054], [0.284, 5.184, 9.376], [9.737, 8.896, 8.855], [9.86, 1.13, 7.774], [3.068, 10.471, 12.064], [4.234, 5.605, 14.629], [0.734, 2.184, 9.869], [2.357, 2.89, 5.267], [0.518, 9.998, 8.904], [7.752, 7.714, 12.767], [6.804, 4.389, 5.979], [0.417, 1.62, 11.402], [1.598, 4.3, 7.276], [4.51, 6.502, 11.41], [5.981, 8.136, 6.017], [6.926, 0.694, 11.098], [1.528, 5.65, 5.066], [5.497, 1.058, 10.425], [9.491, 1.085, 6.186], [6.079, 3.794, 9.026], [8.904, 10.156, 5.735], [3.611, 9.394, 7.512], [0.962, 7.053, 5.747], [6.075, 3.705, 14.875], [10.282, 7.695, 9.827], [8.488, 9.587, 9.666], [1.61, 0.517, 11.55], [6.234, 5.029, 12.703], [8.282, 10.305, 11.098], [3.653, 7.627, 10.569], [8.875, 8.168, 7.46], [4.966, 9.235, 8.404], [0.256, 5.11, 7.78], [7.242, 6.996, 11.386], [6.043, 5.922, 11.341], [3.306, 9.262, 5.913], [0.798, 6.48, 10.258], [5.237, 0.107, 9.17], [8.444, 2.309, 5.966], [2.164, 6.737, 23.327], [2.214, 5.513, 19.723], [2.159, 1.488, 23.33], [2.098, 2.779, 19.186], [5.661, 9.177, 23.386], [9.153, 0.312, 19.754], [3.908, 1.527, 21.376], [5.673, 6.026, 19.475], [9.162, 5.366, 21.856], [3.912, 2.78, 22.96], [0.413, 8.029, 22.957], [7.44, 0.281, 15.498], [7.41, 8.03, 22.957], [7.149, 8.703, 18.66], [0.395, 1.668, 19.227], [1.487, 6.12, 14.915], [7.411, 1.53, 21.375], [0.412, 2.779, 22.958], [2.241, 9.541, 18.112], [2.162, 9.178, 23.389], [3.588, 5.981, 17.356], [0.413, 4.251, 21.569], [0.408, 1.529, 21.374], [2.162, 3.929, 23.387], [9.16, 6.734, 23.328], [7.409, 6.78, 21.373], [4.131, 3.498, 13.081], [0.501, 6.611, 19.326], [5.66, 6.736, 23.328], [9.162, 3.925, 23.381], [1.718, 8.339, 16.525], [2.164, 10.616, 21.861], [9.07, 9.677, 18.048], [5.661, 1.487, 23.33], [5.661, 5.366, 21.857], [9.575, 7.82, 18.535], [9.171, 5.555, 19.742], [7.566, 6.869, 19.188], [5.605, 9.908, 17.788], [7.411, 9.503, 21.57], [5.662, 10.616, 21.86], [9.162, 9.174, 23.381], [5.662, 3.928, 23.384], [7.346, 1.89, 19.246], [3.909, 6.777, 21.371], [6.004, 10.313, 14.044], [6.256, 8.836, 16.081], [7.625, 0.521, 17.656], [3.997, 2.937, 17.29], [3.911, 4.251, 21.57], [3.911, 8.028, 22.958], [8.403, 1.657, 14.551], [2.163, 0.312, 19.772], [7.412, 2.78, 22.958], [3.042, 7.052, 15.7], [3.888, 1.868, 19.12], [3.912, 9.501, 21.571], [0.276, 5.584, 17.635], [9.175, 4.16, 17.891], [3.75, 6.811, 19.234], [9.163, 10.616, 21.858], [0.415, 9.502, 21.571], [2.162, 5.366, 21.857], [7.411, 4.252, 21.569], [5.643, 0.413, 19.599], [9.155, 2.883, 19.552], [5.624, 2.977, 19.369], [8.975, 9.433, 16.008], [7.537, 3.109, 17.576], [9.162, 1.484, 23.33], [0.41, 6.777, 21.373], [0.055, 2.728, 17.471], [7.784, 5.855, 17.502], [1.952, 4.465, 13.226], [1.974, 3.991, 17.04], [0.328, 2.808, 12.465], [6.389, 7.772, 13.643], [3.659, 0.382, 17.639], [0.442, 10.544, 17.855], [2.157, 3.008, 14.993], [8.404, 3.715, 13.84], [0.613, 8.557, 12.879], [4.06, 8.413, 14.699], [9.748, 6.905, 15.848], [4.199, 8.475, 18.205], [0.496, 0.857, 15.089], [5.715, 4.428, 17.289], [1.974, 8.008, 19.378], [4.142, 1.702, 14.904], [5.73, 0.933, 16.37]]}, "run_times": ["melt and quench of 2 cells with the learned potential PET-MAD, 64 runs (162 atoms): 1,971 to 5,144 s each on 4 vCPUs (AMD EPYC, Intel Xeon).", "r²SCAN relaxation, 126 runs (162 atoms): 99 to 1,410 s each on 16 vCPUs (AMD EPYC, Intel Xeon).", "HSE06 single point, 4 runs (162 atoms): 381 to 1,614 s each on 16 vCPUs (AMD EPYC, Intel Xeon)."]}